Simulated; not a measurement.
{"formula": "MgPd5Si2", "space_group": "Immm", "property": "plasma frequency and Fermi velocity", "method": {"name": "r²SCAN", "program": "The DFT code and BoltzTraP2 26.3.1", "known_error": "In our tests on 28 metals, its plasma frequencies missed the measured ones by 13% in the median and were mostly too high, most of all in the magnets Fe and FeSn, at 1.7 and 2.6 times the measured."}, "notes": ["BoltzTraP2 interpolated the bands from 282 irreducible k-points. The sums over the Fermi surface are at 300 K, without spin–orbit coupling. The plasma frequency is Drude's, unscreened. All electrons are taken to have one mean free path λ, which isn't calculated. Correlations that make electrons heavier are left out."], "structure": {"cell": {"a": 3.532, "b": 6.731, "c": 10.583}, "sites": [["Mg", "2a", 0, 0, 0], ["Pd", "2d", 0.5, 0, 0.5], ["Pd", "8l", 0, 0.2269, 0.3582], ["Si", "4j", 0.5, 0, 0.2758]], "relaxed_in": "r²SCAN", "starting_structure": "a calculated one from the Alexandria database"}, "values": {"plasma_frequency_eV": 4.19, "rms_fermi_velocity_1e5_m_per_s": 5.87, "resistivity_times_mean_free_path_1e-16_ohm_m2": 18.5, "lowest_plasma_frequency_eV": 3.51, "highest_plasma_frequency_eV": 5.29, "resistivity_times_mean_free_path_along_best_axis_1e-16_ohm_m2": 13.6, "resistivity_times_mean_free_path_along_worst_axis_1e-16_ohm_m2": 23.1}, "ground_state": {"method": "r²SCAN", "program": "dft", "energy_above_hull_meV_per_atom": 110, "magnetic_order": "none"}, "notes_on_the_results": {"notes": ["The plasma frequency is 5.29 eV along b, 3.52 along c and 3.51 along a, with a root mean square of 4.19. On their own k-mesh, these sums have 0.31 states per eV and atom at the Fermi level.", "The resistivity times λ is 13.6 × 10⁻¹⁶ Ω m² along b, 22.2 along a and 23.1 along c, with a harmonic mean of 18.5."]}, "run_times": {"this_property": ["r²SCAN single point with band energies (8 atoms, 432 k-points, bands at 120 k-points): 23 s on 4 vCPUs (Intel Xeon).", "r²SCAN single point with band energies, 2 runs (8 atoms, 432 k-points): 9 s (bands at 320 k-points) and 11 s (bands at 282 k-points) on 16 vCPUs.", "BoltzTraP2, band interpolation and Boltzmann transport, 2 runs (8 atoms, 4 bands): 10 s (282 irreducible k-points) and 11 s (120 irreducible k-points) on 4 vCPUs (AMD EPYC).", "Together these used 8.3 vCPU-minutes."]}}